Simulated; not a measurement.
{"series": "The ions of Ti(NCO)X3, in the gas", "what_changes": "the ligand X", "about": "These values are gathered from the members' own records, and the series may have further members that aren't given here. A pair of members is compared in the methods that have both. The methods disagree on it if two put it in opposite orders, each by more than any stated margin, and it's otherwise too close to tell if one is within that margin. Signs are counted likewise. A percentage is null where the mean size is within the margin. Agreement between methods doesn't show that they're right.", "quantities": [{"quantity": "the vertical ionisation energy, in eV", "methods_and_checks": ["Single points in PySCF, in a triple-zeta basis with diffuse functions (quadruple zeta for CCSD(T)), on ωB97X-D3(BJ) structures, with a shared spin–orbit shift and, unless the value is vertical, zero-point energy. A member may never have been made. The check that follows covers only the members that are marked as within it. On 24 measured vertical ionisation energies of transition metals' compounds (d⁰ and d¹⁰ halides and oxides, metallocenes and two carbonyls), ωB97M-V is off by a mean of 0.22 eV (2.3%), which passes the limit of 5% that was set beforehand, as do its trends."], "members": [{"member": "TiCl3(NCO) (X = Cl)", "ωB97M-V": 11.4, "PBE0-D3(BJ)": 11.1, "r²SCAN-D4": 10.82, "B2GP-PLYP-D3(BJ)": 11.46, "CCSD(T)": 11.4}, {"member": "Ti(NCO)(NMe2)3 (X = NMe2, dimethylamido)", "ωB97M-V": 8.23, "PBE0-D3(BJ)": 7.94, "r²SCAN-D4": 7.67, "B2GP-PLYP-D3(BJ)": 8.17}, {"member": "Ti(NCO)(OMe)3 (X = OMe, methoxo)", "ωB97M-V": 10.0, "PBE0-D3(BJ)": 9.6, "r²SCAN-D4": 9.2, "B2GP-PLYP-D3(BJ)": 10.01}], "agreement": {"margin": 0.05, "all methods": {"on_each_member's_sign": {"agree": 3, "disagree": 0}, "on_each_pair's_order": {"agree": 3, "disagree": 0}}, "PBE0-D3(BJ) against ωB97M-V": {"on_each_member's_sign": {"agree": 3, "disagree": 0}, "on_each_pair's_order": {"agree": 3, "disagree": 0}, "mean_difference": -0.33, "mean_absolute_difference_as_percent_of_the_mean_size": 3.3, "mean_absolute_difference_in_changes_between_members_as_percent_of_their_mean_size": 3.5}, "r²SCAN-D4 against ωB97M-V": {"on_each_member's_sign": {"agree": 3, "disagree": 0}, "on_each_pair's_order": {"agree": 3, "disagree": 0}, "mean_difference": -0.647, "mean_absolute_difference_as_percent_of_the_mean_size": 6.5, "mean_absolute_difference_in_changes_between_members_as_percent_of_their_mean_size": 7.6}, "B2GP-PLYP-D3(BJ) against ωB97M-V": {"on_each_member's_sign": {"agree": 3, "disagree": 0}, "on_each_pair's_order": {"agree": 3, "disagree": 0}, "mean_difference": 0.00333, "mean_absolute_difference_as_percent_of_the_mean_size": 0.4, "mean_absolute_difference_in_changes_between_members_as_percent_of_their_mean_size": 3.8}}}, {"quantity": "the adiabatic ionisation energy, in eV", "methods_and_checks": ["Single points in PySCF, in a triple-zeta basis with diffuse functions (quadruple zeta for CCSD(T)), on ωB97X-D3(BJ) structures, with a shared spin–orbit shift and, unless the value is vertical, zero-point energy. A member may never have been made. Each ion has the lowest form that any start reached. Other isomers weren't searched for, and may lie lower. The check that follows covers only the members that are marked as within it. On 23 measured adiabatic ionisation energies of transition metals' compounds (small oxides, carbonyls, Cp compounds and three monofluorides), ωB97M-V is off by a mean of 0.22 eV (2.9%), which passes the limit of 5% that was set beforehand, as do its trends."], "members": [{"member": "TiCl3(NCO) (X = Cl)", "ωB97M-V": 10.94, "PBE0-D3(BJ)": 10.87, "r²SCAN-D4": 10.74, "B2GP-PLYP-D3(BJ)": 11.01, "CCSD(T)": 10.97}, {"member": "Ti(NCO)(NMe2)3 (X = NMe2, dimethylamido)", "ωB97M-V": 7.38, "PBE0-D3(BJ)": 7.19, "r²SCAN-D4": 7.07, "B2GP-PLYP-D3(BJ)": 7.32}, {"member": "Ti(NCO)(OMe)3 (X = OMe, methoxo)", "ωB97M-V": 9.35, "PBE0-D3(BJ)": 9.18, "r²SCAN-D4": 9.05, "B2GP-PLYP-D3(BJ)": 9.35}], "agreement": {"margin": 0.05, "all methods": {"on_each_member's_sign": {"agree": 3, "disagree": 0}, "on_each_pair's_order": {"agree": 3, "disagree": 0}}, "PBE0-D3(BJ) against ωB97M-V": {"on_each_member's_sign": {"agree": 3, "disagree": 0}, "on_each_pair's_order": {"agree": 3, "disagree": 0}, "mean_difference": -0.143, "mean_absolute_difference_as_percent_of_the_mean_size": 1.6, "mean_absolute_difference_in_changes_between_members_as_percent_of_their_mean_size": 3.4}, "r²SCAN-D4 against ωB97M-V": {"on_each_member's_sign": {"agree": 3, "disagree": 0}, "on_each_pair's_order": {"agree": 3, "disagree": 0}, "mean_difference": -0.27, "mean_absolute_difference_as_percent_of_the_mean_size": 2.9, "mean_absolute_difference_in_changes_between_members_as_percent_of_their_mean_size": 3.1}, "B2GP-PLYP-D3(BJ) against ωB97M-V": {"on_each_member's_sign": {"agree": 3, "disagree": 0}, "on_each_pair's_order": {"agree": 3, "disagree": 0}, "mean_difference": 0.00333, "mean_absolute_difference_as_percent_of_the_mean_size": 0.5, "mean_absolute_difference_in_changes_between_members_as_percent_of_their_mean_size": 3.7}}}, {"quantity": "the adiabatic electron affinity, in eV", "methods_and_checks": ["Single points in PySCF, in a triple-zeta basis with diffuse functions (quadruple zeta for CCSD(T)), on ωB97X-D3(BJ) structures, with a shared spin–orbit shift and, unless the value is vertical, zero-point energy. A member may never have been made. Each ion has the lowest form that any start reached. Other isomers weren't searched for, and may lie lower. The check that follows covers only the members that are marked as within it. On 36 measured adiabatic electron affinities of transition metals' compounds (mostly oxides and carbonyls, with only two halides), ωB97M-V is off by a mean of 0.20 eV (9.8%), which passes the limit of 12% that was set beforehand, as do its trends."], "members": [{"member": "TiCl3(NCO) (X = Cl)", "note": "CCSD(T) is unsure, since its triples move it by 0.66 eV for this value.", "ωB97M-V": 3.11, "PBE0-D3(BJ)": 2.83, "r²SCAN-D4": 2.44, "B2GP-PLYP-D3(BJ)": 2.68, "CCSD(T)": 2.78}, {"member": "Ti(NCO)(NMe2)3 (X = NMe2, dimethylamido)", "ωB97M-V": 1.01, "PBE0-D3(BJ)": 0.83, "r²SCAN-D4": 0.54, "B2GP-PLYP-D3(BJ)": 0.58}, {"member": "Ti(NCO)(OMe)3 (X = OMe, methoxo)", "ωB97M-V": 1.17, "PBE0-D3(BJ)": 0.97, "r²SCAN-D4": 0.64, "B2GP-PLYP-D3(BJ)": 0.82}], "agreement": {"margin": 0.05, "all methods": {"on_each_member's_sign": {"agree": 3, "disagree": 0}, "on_each_pair's_order": {"agree": 3, "disagree": 0}}, "PBE0-D3(BJ) against ωB97M-V": {"on_each_member's_sign": {"agree": 3, "disagree": 0}, "on_each_pair's_order": {"agree": 3, "disagree": 0}, "mean_difference": -0.22, "mean_absolute_difference_as_percent_of_the_mean_size": 12.5, "mean_absolute_difference_in_changes_between_members_as_percent_of_their_mean_size": 4.8}, "r²SCAN-D4 against ωB97M-V": {"on_each_member's_sign": {"agree": 3, "disagree": 0}, "on_each_pair's_order": {"agree": 3, "disagree": 0}, "mean_difference": -0.557, "mean_absolute_difference_as_percent_of_the_mean_size": 31.6, "mean_absolute_difference_in_changes_between_members_as_percent_of_their_mean_size": 9.5}, "B2GP-PLYP-D3(BJ) against ωB97M-V": {"on_each_member's_sign": {"agree": 3, "disagree": 0}, "on_each_pair's_order": {"agree": 3, "disagree": 0}, "mean_difference": -0.403, "mean_absolute_difference_as_percent_of_the_mean_size": 22.9, "mean_absolute_difference_in_changes_between_members_as_percent_of_their_mean_size": 3.8}}}, {"quantity": "the peak of the total cross section for ionisation by electrons, in Å²", "methods_and_checks": ["The binary-encounter-Bethe (BEB) model, on PySCF's Hartree–Fock orbitals with its threshold moved to DFT's ionisation energy, or on G₀W₀'s levels from ωB97X-D3(BJ). Both have core potentials beyond Ne. On 1 measured peak cross section of a transition metal's compound, BEB on Hartree–Fock's levels is off by 0.30 Å² (2.0%), but that is too few to judge."], "members": [{"member": "TiCl3(NCO) (X = Cl)", "BEB on Hartree–Fock's levels": 15.3, "BEB on G₀W₀'s levels": 17.6}, {"member": "Ti(NCO)(NMe2)3 (X = NMe2, dimethylamido)", "BEB on Hartree–Fock's levels": 30.7, "BEB on G₀W₀'s levels": 34.6}, {"member": "Ti(NCO)(OMe)3 (X = OMe, methoxo)", "BEB on Hartree–Fock's levels": 19.5, "BEB on G₀W₀'s levels": 22.7}], "agreement": {"BEB on G₀W₀'s levels against BEB on Hartree–Fock's levels": {"on_each_member's_sign": {"agree": 3, "disagree": 0}, "on_each_pair's_order": {"agree": 3, "disagree": 0}, "mean_difference": 3.13, "mean_absolute_difference_as_percent_of_the_mean_size": 14.4, "mean_absolute_difference_in_changes_between_members_as_percent_of_their_mean_size": 10.4}}}, {"quantity": "the mean static electronic polarisability, in Å³", "methods_and_checks": ["ωB97M-V without its VV10 term, in PySCF, with all electrons in x2c-TZVPPall and diffuse functions. The polarisability is the electronic part alone, from the dipole in small static fields. The check that follows covers only the members that are marked as within it. On 16 measured polarisabilities (of hydrides, halides, three metallocenes and OsO4), ωB97M-V is off by a mean of 0.31 Å³ (3.6%), which passes the limit of 6% that was set beforehand, as do its trends."], "members": [{"member": "TiCl3(NCO) (X = Cl)", "ωB97M-V": 15.7}, {"member": "Ti(NCO)(NMe2)3 (X = NMe2, dimethylamido)", "ωB97M-V": 25.4}, {"member": "Ti(NCO)(OMe)3 (X = OMe, methoxo)", "ωB97M-V": 17.2}]}]}